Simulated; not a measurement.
{"material": "amorphous SiO₂/largely crystalline HfO₂ with an oxide layer of 50% Pb and 50% Ti", "family": "dipole layers between amorphous silica and largely crystalline hafnia", "design": {"dopant": "Ti", "codopant": "Pb", "share": 50}, "added_cations_1e14_per_cm2": {"Pb": 3.63, "Ti": 3.63}, "method": "Learned potentials made this structure. NEP89 quenched the two films, and PET-MAD relaxed them, and then, with every mass set to 25 u, melted the middle of the stack at 5000 K, held it at 3200 K for 4.5 ps, cooled it to 1400 K in 9 ps and then to 100 K, and relaxed it. r²SCAN at 500 eV (PAW, Γ point, dipole correction) then relaxed it for up to 12 steps, towards 0.12 eV/Å. Atoms tagged 0 stayed where the potentials put them, and those tagged 2 moved as one body. The undoped stacks' and crystalline oxides' values were calculated beforehand in the DFT code, with the same PAW files. A threshold shift is the vacuum step of a blank, which is the same stack with a layer of HfO₂, less this stack's.", "check_against_measurements": "This method missed its check: for six elements, differences between mean shifts were 0.32 V off, where 0.25 was allowed and predicting no change gives 0.44. That supports a large change's direction, and not its size. The other quantities are unchecked. No measured shift was compared for Pb. Measured with Ti alone, in other stacks: about +0.25 V for 1 nm of its oxide (Maeng et al., Applied Physics Letters 96, 082905, 2010).", "limits": "There is no silicon channel, gate metal or fixed charge, and the layer was put at the interface by hand. The potentials have no explicit long-range electrostatics. PET-MAD's energies favour large dipoles more than r²SCAN's do, so it probably exaggerates differences between layers. The slab's free faces can set its gap. The melt's height is fixed by an assumed volume for each oxide, which the added thickness mostly repeats.", "note": "This is one small glass. Its step scatters from glass to glass by 0.6 to 1.2 V, depending on the layer, so only the mean of many is a prediction. A state's shares are as the DFT code divides it among the atoms, and another division would give other shares.", "zero_of_the_shifts": "The blank only adds HfO₂ to HfO₂, which should shift nothing, yet its vacuum step lies 0.26 ± 0.05 V from that of the stack with no layer, for an unknown cause. So the zero of these shifts is unsure by about that much, and those from the blank were mostly more negative than the measured ones.", "threshold_shift_of_all_cells_V": {"mean": -0.456, "standard_error": 0.061, "cells": 127, "mean_from_the_stack_with_no_layer": -0.196}, "r2SCAN": {"vacuum_step_hafnia_less_silica_eV": -1.129, "slab_gap_eV": 3.057, "highest_filled_state_shares": {"Si": 0.0, "O": 0.89, "Hf": 0.05, "Pb": 0.06, "Ti": 0.0}, "lowest_empty_state_shares": {"Si": 0.0, "O": 0.25, "Hf": 0.01, "Pb": 0.46, "Ti": 0.27}, "threshold_shift_V": -0.892, "largest_force_left_eV_per_angstrom": 0.085, "dopants": {"Pb": {"effective_coordination_number": 3.03, "oxygen_bond_angstrom": 2.285, "share_of_its_oxygens_on_Si": 0.25, "share_of_its_oxygens_on_Hf": 0.5}, "Ti": {"effective_coordination_number": 4.18, "oxygen_bond_angstrom": 1.847, "share_of_its_oxygens_on_Si": 0.14, "share_of_its_oxygens_on_Hf": 0.57}}, "Si_O_Si_bridges": 45, "oxygens_on_one_Si": 6, "O_O_bonds": 0}, "structure_from_the_learned_potentials": {"cell_angstrom": [10.5, 10.5, 29.0], "elements": "Si O O Si O O Si O O O O O O O O O O O Si Si O Si O O O O Si Si O O Si O O Si Si O Si O Si Si O O O O Si Si O O O O O O O Si Si O O O Si Si Si O O Si O O O Si O O O Si O Hf Hf O Hf O O O Hf O O Hf O O O O O O Hf Hf Hf O O O O Hf O Hf Hf O O Hf Hf O O Hf O Hf Hf O Hf O Hf O Hf O O O O O Hf O O Hf O O O Hf O O O O O O O O O O O Hf O Hf O O O Pb O O O O Ti Pb Ti Ti Pb Pb O Ti O O O O", "tags": "11011001011100100110111101100100010001010000011110010010001101101000101011122212211221222112121122221112122112222112111122112212112121122122111211111111111111111111", "positions_angstrom": [[4.131, 9.873, 11.249], [3.49, 6.87, 9.46], [6.627, 9.704, 5.224], [9.698, 0.934, 10.68], [7.402, 6.567, 11.991], [6.718, 4.893, 7.418], [4.509, 2.993, 8.131], [5.894, 2.889, 8.951], [7.6, 8.615, 7.515], [0.241, 0.765, 11.927], [5.071, 5.801, 11.24], [7.128, 9.388, 10.113], [5.556, 5.339, 5.08], [1.045, 4.351, 5.741], [4.064, 9.754, 9.655], [8.348, 3.036, 8.081], [1.243, 9.675, 5.355], [7.335, 4.694, 10.059], [0.936, 6.241, 11.034], [0.204, 8.68, 6.131], [4.144, 8.285, 11.705], [7.08, 10.324, 11.413], [2.895, 0.242, 11.81], [0.817, 4.835, 10.152], [4.457, 6.346, 7.2], [8.132, 1.007, 11.09], [3.817, 6.807, 11.02], [7.862, 9.688, 6.3], [9.864, 2.401, 6.044], [10.395, 6.311, 12.211], [4.021, 10.445, 8.24], [7.293, 3.114, 5.632], [2.915, 6.08, 5.107], [0.813, 3.263, 9.706], [3.371, 5.82, 8.263], [4.822, 3.277, 6.551], [7.117, 3.914, 8.661], [10.055, 10.101, 9.818], [1.555, 5.878, 5.997], [6.638, 6.02, 10.727], [3.652, 4.265, 8.68], [3.831, 10.454, 5.12], [1.917, 5.953, 7.578], [3.85, 1.557, 8.33], [6.113, 4.17, 6.079], [1.757, 1.425, 11.866], [6.497, 7.033, 9.446], [7.646, 10.127, 15.617], [5.497, 0.178, 11.63], [1.891, 1.73, 5.973], [5.171, 9.845, 7.259], [1.94, 2.413, 10.571], [8.015, 0.734, 6.789], [0.844, 2.901, 6.477], [6.967, 0.116, 14.21], [9.223, 9.119, 5.622], [2.683, 10.059, 7.405], [0.941, 3.118, 8.091], [10.389, 8.591, 9.27], [7.523, 8.211, 9.072], [2.395, 0.167, 5.918], [2.466, 6.25, 11.725], [7.552, 9.751, 12.889], [8.362, 2.306, 6.61], [0.916, 7.632, 10.098], [4.749, 7.971, 5.201], [0.517, 7.113, 5.739], [4.431, 6.442, 5.586], [9.026, 7.723, 9.407], [0.293, 8.938, 7.738], [9.974, 2.404, 10.064], [5.069, 9.499, 5.66], [1.01, 3.213, 15.64], [6.099, 9.032, 16.454], [8.976, 0.312, 17.328], [3.77, 9.098, 22.1], [4.887, 7.35, 22.389], [6.252, 0.347, 23.861], [2.639, 2.082, 17.918], [3.768, 5.604, 22.101], [4.885, 0.349, 22.386], [7.572, 1.621, 17.778], [10.308, 3.783, 20.256], [7.551, 9.092, 23.49], [3.77, 2.101, 22.099], [2.7, 5.94, 18.902], [9.02, 5.596, 22.101], [6.296, 2.093, 21.903], [8.695, 0.343, 23.912], [6.99, 1.666, 13.92], [9.143, 7.411, 18.526], [2.302, 9.097, 23.494], [0.966, 5.401, 19.78], [3.446, 3.851, 23.913], [10.276, 5.773, 18.211], [7.815, 7.347, 20.044], [8.695, 3.841, 23.911], [4.885, 3.852, 22.387], [8.7, 7.345, 23.918], [7.547, 2.092, 23.487], [3.887, 0.352, 18.665], [5.152, 7.282, 20.228], [2.709, 8.845, 18.731], [2.3, 2.099, 23.489], [4.016, 7.353, 18.541], [1.004, 3.849, 23.863], [9.022, 9.092, 22.1], [1.019, 9.318, 19.783], [6.437, 4.541, 15.59], [10.139, 7.344, 22.392], [10.135, 3.844, 22.388], [1.051, 9.088, 21.91], [7.55, 5.594, 23.49], [10.379, 0.362, 20.344], [6.704, 9.148, 19.879], [3.451, 7.351, 23.92], [0.949, 2.064, 19.689], [4.242, 10.281, 16.677], [6.853, 7.397, 15.533], [5.153, 0.271, 20.27], [6.298, 9.091, 21.906], [6.258, 7.345, 23.863], [3.848, 3.871, 18.676], [5.15, 4.009, 20.291], [6.254, 3.848, 23.861], [2.299, 5.6, 23.493], [7.738, 8.964, 17.845], [1.046, 2.093, 21.905], [4.611, 7.36, 16.555], [6.684, 1.992, 19.664], [6.298, 5.594, 21.905], [5.479, 9.942, 14.509], [1.048, 5.593, 21.907], [9.696, 0.994, 15.555], [1.946, 0.805, 15.613], [3.446, 0.35, 23.911], [9.019, 2.092, 22.097], [7.723, 0.287, 19.948], [1.008, 7.344, 23.868], [1.004, 0.349, 23.862], [4.079, 2.034, 14.986], [6.603, 5.526, 19.784], [2.245, 3.703, 19.846], [10.136, 0.343, 22.388], [0.097, 7.401, 20.18], [5.011, 2.121, 18.517], [2.312, 0.5, 19.889], [8.83, 7.278, 13.387], [1.773, 2.165, 13.271], [7.642, 6.071, 17.826], [5.243, 5.506, 18.236], [5.319, 9.116, 18.404], [6.257, 5.972, 16.551], [5.589, 3.322, 13.837], [0.632, 1.7, 14.765], [3.642, 0.125, 15.031], [8.9, 3.667, 17.461], [3.673, 7.195, 14.341], [2.889, 9.13, 14.346], [2.734, 2.73, 16.17], [10.24, 9.167, 18.173], [7.619, 3.814, 19.472], [3.498, 4.24, 16.675], [10.243, 1.758, 18.125]]}, "structure_after_r2SCAN": {"cell_angstrom": [10.5, 10.5, 29.0], "elements": "Si O O Si O O Si O O O O O O O O O O O Si Si O Si O O O O Si Si O O Si O O Si Si O Si O Si Si O O O O Si Si O O O O O O O Si Si O O O Si Si Si O O Si O O O Si O O O Si O Hf Hf O Hf O O O Hf O O Hf O O O O O O Hf Hf Hf O O O O Hf O Hf Hf O O Hf Hf O O Hf O Hf Hf O Hf O Hf O Hf O O O O O Hf O O Hf O O O Hf O O O O O O O O O O O Hf O Hf O O O Pb O O O O Ti Pb Ti Ti Pb Pb O Ti O O O O", "tags": "11011001011100100110111101100100010001010000011110010010001101101000101011122212211221222112121122221112122112222112111122112212112121122122111211111111111111111111", "positions_angstrom": [[4.276, 9.849, 11.282], [3.516, 6.852, 9.472], [6.627, 9.704, 5.224], [9.823, 0.873, 10.711], [7.404, 6.558, 12.042], [6.718, 4.893, 7.418], [4.509, 2.993, 8.131], [5.893, 2.895, 8.952], [7.6, 8.615, 7.515], [0.432, 0.696, 11.888], [5.094, 5.772, 11.254], [7.267, 9.352, 10.135], [5.556, 5.339, 5.08], [1.045, 4.351, 5.741], [4.175, 9.82, 9.68], [8.348, 3.036, 8.081], [1.243, 9.675, 5.355], [7.348, 4.693, 10.061], [0.993, 6.174, 11.014], [0.204, 8.68, 6.131], [4.21, 8.261, 11.683], [7.267, 10.23, 11.472], [3.083, 0.263, 11.868], [0.932, 4.783, 10.117], [4.457, 6.346, 7.2], [8.259, 0.964, 11.145], [3.843, 6.786, 11.039], [7.862, 9.688, 6.3], [9.864, 2.401, 6.044], [10.383, 6.127, 12.126], [4.021, 10.445, 8.24], [7.293, 3.114, 5.632], [2.915, 6.08, 5.107], [0.9, 3.211, 9.709], [3.371, 5.82, 8.263], [4.822, 3.277, 6.551], [7.117, 3.914, 8.661], [10.088, 10.013, 9.858], [1.555, 5.878, 5.997], [6.659, 6.011, 10.757], [3.652, 4.265, 8.68], [3.831, 10.454, 5.12], [1.917, 5.953, 7.578], [3.85, 1.557, 8.33], [6.113, 4.17, 6.079], [1.908, 1.407, 11.881], [6.521, 7.032, 9.476], [8.365, 9.985, 15.653], [5.685, 0.029, 11.766], [1.891, 1.73, 5.973], [5.171, 9.845, 7.259], [2.049, 2.389, 10.572], [8.015, 0.734, 6.789], [0.844, 2.901, 6.477], [7.578, -0.002, 14.309], [9.223, 9.119, 5.622], [2.683, 10.059, 7.405], [0.941, 3.118, 8.091], [10.42, 8.527, 9.265], [7.572, 8.175, 9.067], [2.395, 0.167, 5.918], [2.494, 6.236, 11.737], [7.908, 9.641, 12.887], [8.362, 2.306, 6.61], [0.946, 7.576, 10.095], [4.749, 7.971, 5.201], [0.517, 7.113, 5.739], [4.431, 6.442, 5.586], [9.068, 7.637, 9.344], [0.293, 8.938, 7.738], [10.073, 2.335, 10.07], [5.069, 9.499, 5.66], [1.778, 3.257, 15.846], [6.793, 8.967, 16.604], [9.664, 0.266, 17.494], [4.536, 9.044, 22.286], [5.654, 7.296, 22.574], [7.018, 0.293, 24.047], [3.379, 2.011, 18.048], [4.535, 5.55, 22.286], [5.651, 0.295, 22.572], [8.257, 1.546, 17.943], [11.049, 3.737, 20.434], [8.317, 9.038, 23.675], [4.536, 2.047, 22.284], [3.434, 5.88, 19.074], [9.786, 5.542, 22.286], [7.063, 2.039, 22.088], [9.461, 0.289, 24.097], [7.619, 1.546, 14.021], [9.881, 7.368, 18.689], [3.068, 9.043, 23.679], [1.703, 5.354, 19.959], [4.212, 3.797, 24.098], [11.016, 5.735, 18.381], [8.561, 7.3, 20.21], [9.461, 3.787, 24.096], [5.651, 3.798, 22.572], [9.466, 7.291, 24.103], [8.314, 2.038, 23.673], [4.606, 0.29, 18.851], [5.9, 7.228, 20.406], [3.447, 8.783, 18.961], [3.066, 2.045, 23.674], [4.744, 7.297, 18.729], [1.77, 3.796, 24.048], [9.788, 9.038, 22.286], [1.745, 9.265, 19.969], [7.206, 4.429, 15.782], [10.905, 7.29, 22.578], [10.901, 3.79, 22.573], [1.817, 9.034, 22.095], [8.316, 5.54, 23.675], [11.118, 0.308, 20.532], [7.434, 9.092, 20.049], [4.218, 7.298, 24.105], [1.661, 2.011, 19.875], [4.889, 10.238, 16.857], [7.47, 7.296, 15.676], [5.903, 0.208, 20.444], [7.064, 9.037, 22.091], [7.024, 7.291, 24.048], [4.589, 3.814, 18.846], [5.881, 3.969, 20.468], [7.02, 3.794, 24.046], [3.066, 5.546, 23.678], [8.453, 8.915, 17.974], [1.813, 2.039, 22.09], [5.28, 7.314, 16.73], [7.41, 1.926, 19.85], [7.064, 5.541, 22.09], [6.114, 9.845, 14.722], [1.814, 5.539, 22.092], [10.289, 1.106, 15.76], [2.579, 0.775, 15.671], [4.212, 0.297, 24.097], [9.785, 2.038, 22.282], [8.467, 0.222, 20.12], [1.774, 7.29, 24.054], [1.77, 0.295, 24.048], [4.711, 1.952, 15.054], [7.344, 5.475, 19.97], [2.972, 3.64, 19.982], [10.902, 0.29, 22.573], [0.827, 7.349, 20.361], [5.737, 2.062, 18.711], [3.036, 0.46, 20.052], [8.985, 7.217, 13.358], [1.936, 2.172, 13.281], [8.365, 6.027, 17.985], [5.977, 5.454, 18.417], [6.043, 9.06, 18.563], [6.973, 5.86, 16.733], [6.288, 3.242, 14.013], [1.244, 1.77, 14.983], [4.268, 0.025, 15.208], [9.632, 3.613, 17.636], [4.427, 7.092, 14.556], [3.556, 8.999, 14.557], [3.477, 2.679, 16.328], [10.966, 9.125, 18.353], [8.342, 3.752, 19.654], [4.311, 4.166, 16.823], [10.948, 1.687, 18.314]]}, "run_times": ["melt and quench of 2 cells with the learned potential PET-MAD, 64 runs (164 atoms): 3,334 to 6,077 s each on 4 vCPUs (AMD EPYC).", "r²SCAN relaxation, 127 runs (164 atoms): 115 to 1,108 s each on 16 vCPUs (AMD EPYC, Intel Xeon).", "HSE06 single point, 4 runs (164 atoms): 477 to 693 s each on 16 vCPUs (AMD EPYC)."]}